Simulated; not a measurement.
{"formula": "Sr3Au6Sn2Si", "space_group": "P-3m1", "property": "optical response and colour of a metal", "method": {"name": "r²SCAN", "program": "dft", "known_error": "In our tests on 21 metals, its reflectance near 633 nm missed the measured one by 4 percentage points in the median, but by 19 to 28 in copper, TiN and AuAl₂, and in an earlier test by 38 in VN."}, "notes": ["The spectrum is that of independent particles, without local fields or spin–orbit coupling. The free electrons' damping isn't calculated, but taken as 0.1 eV. The transitions between bands are smeared by 0.1 eV, and their lifetimes, which would smooth peaks and dips, are left out.", "A reflectance is a flat surface's at normal incidence, and the colour is that of its mirror reflection in daylight. They and ε are means over polarisations. The film is free-standing and has that mean ε, and the sunlight is AM1.5G. The sphere is far smaller than the wavelength, and a value for a range is a mean over photon energy. The dip is the lowest clear local minimum from 390 to 750 nm, and its place is only rough.", "r²SCAN puts the filled d bands of Au too high, so any transitions from them begin too low, in a true metal by some tenths of an eV.", "The lowest plasmon is taken as the first energy at which ε₁ rises through zero with an ε₂ under 2, or under 5 if that zero is sharp. The strongest peak of energy loss can lie far higher. Over 8 eV ε₁ often grazes zero, so the plasmon can be many eV wide, and another zero could have counted. Its energy hasn't been tested against measurement."], "structure": {"cell": {"a": 6.529, "c": 8.36}, "sites": [["Sr", "1a", 0, 0, 0], ["Sr", "2d", "1/3", "2/3", 0.3262], ["Au", "6i", 0.1747, 0.8253, 0.6732], ["Sn", "2d", "1/3", "2/3", 0.9181], ["Si", "1b", 0, 0, 0.5]], "relaxed_in": "r²SCAN", "starting_structure": "a calculated one from the Alexandria database"}, "values": {"unscreened_plasma_energy_of_free_electrons_eV": 3.83, "least_unscreened_plasma_energy_over_polarisations_eV": 3.62, "polarisation_of_plasmon_and_onset": "none, as they are those of the mean ε", "lowest_plasmon_eV": 11.2, "interband_onset_eV": null, "reflectance_percent": {"450 nm": 56, "550 nm": 46, "633 nm": 52, "650 nm": 53}, "permittivity_at_633_nm": {"ε1": -2.1, "ε2": 15}, "dip_in_reflectance": {"wavelength_nm": 550, "reflectance_percent": 46}, "interband_ε2": {"0.5 eV": 31, "0.75 eV": 27, "1 eV": 30, "1.25 eV": 27, "1.5 eV": 18, "2 eV": 14, "3 eV": 11, "5 eV": 3.9}, "plasmonic_quality_−ε1/ε2_at_633_nm": 0.14, "colour_CIELAB": {"L*": 75, "a*": 5, "b*": -7, "C*": 8}, "sunlight_absorbed_by_an_opaque_piece_percent": 44, "daylight_through_a_10_nm_film_percent": 30, "width_of_hyperbolic_range_eV": 0.0, "absorption_of_a_small_sphere_in_water_um2_per_um3": {"400 to 700 nm": 18, "700 to 1350 nm": 6.5}, "mean_interband_ε2_from_800_to_2500_nm": 27}, "ground_state": {"method": "r²SCAN", "program": "dft", "energy_above_hull_meV_per_atom": 105, "magnetic_order": "none"}, "notes_on_the_results": {"notes": ["The free electrons' plasma energy is 3.83 eV (3.9 across c and 3.6 along c). The mean ε₁ first rises through zero at 2.15 eV, but with an ε₂ of 13 that is too damped to count as a plasmon. The lowest zero that is sharp, or has little loss, is the plasmon at 11.20 eV.", "Up to 8 eV, the mean ε₂ of the transitions between bands has a local peak of 17 at 2.5 eV. It is already over 1 at 0.3 eV, the lowest energy that is looked at, so no onset is given. A clear window, in which it stays under 1 just above the plasmon, is looked for only where the plasmon lies under 5 eV.", "At 633 nm, depending on the polarisation, it reflects 51% across c and 55% along c, a contrast of 4 points.", "Between 0.5 and 5 eV, a small sphere of it in water absorbs with its most prominent peak at 4.56 eV, where its cross-section for each volume is 105 μm² per μm³ and ε is −2.2 + 3.8i for the polarisation that absorbs most. The sphere's plasmon needs ε₁ near −3.5 and a small ε₂.", "From 0.74 eV to 0.97 eV, ε₁ is negative for one polarisation and positive for another, and that is the widest of several such stretches. But to count as hyperbolic it has to be larger in size than ε₂ in both, and no such range is 0.05 eV wide. Within that stretch it comes nearest at 0.84 eV, where ε is −6.0 + 28i across c and 6.4 + 37i along c."]}, "run_times": {"this_property": ["r²SCAN single point with independent-particle optics (12 atoms, 243 k-points, 189 bands, k·p interpolation between the k-points): 3.5 min on 4 vCPUs (Intel Xeon)."]}}